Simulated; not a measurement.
{"formula": "ZnWO4", "space_group": "P2/c", "property": "relaxed structure and ground state", "method": {"name": "LDA", "program": "dft", "in_general": "The crystal is relaxed with density functional theory in a plane-wave PAW code, using LDA, the local density approximation, with spin. DFT starts from a learned potential's guess (PET-MAD or PET-OMat) where that lies near the starting structure, and from the starting structure too where the guess goes far. A few collinear magnetic orders are tried wherever a moment survives, and the relaxation keeps the starting symmetry unless such an order lowers it. All this is at 0 K, for perfectly ordered crystals, without zero-point energy, spin–orbit coupling, a Hubbard U or long-range dispersion forces.", "caveats": ["Its PAW files were made for PBE, and in tests two programs' LDA formation energies typically differed by 0.01 eV per atom, and by 0.02 in oxides."]}, "values": {"volume_Å3_per_atom": 10.54, "density_g_per_cm3": 8.22, "formation_energy_eV_per_atom": -2.248, "band_gap_eV": 2.81, "least_direct_gap_eV": 2.87, "magnetic_order": "none"}, "structure": {"cell": {"a": 4.606, "b": 5.642, "c": 4.867, "beta": 90.37}, "sites": [["Zn", "2e", 0, 0.1755, 0.25], ["W", "2f", 0.5, 0.6817, 0.25], ["O", "4g", 0.2409, 0.1219, 0.5962], ["O", "4g", 0.2814, 0.394, 0.0672]], "relaxed_in": "LDA", "starting_structure": "a measured one from the Crystallography Open Database", "before_relaxation": {"space_group": "P2/c", "cell": {"a": 4.699, "b": 5.729, "c": 4.937, "beta": 90.61}, "sites": [["Zn", "2e", 0, 0.184, 0.25], ["W", "2f", 0.5, 0.6826, 0.25], ["O", "4g", 0.2435, 0.1223, 0.6004], ["O", "4g", 0.2831, 0.3949, 0.0637]]}}, "measured": ["Measured at 293 K: a = 4.699 Å, b = 5.729 Å, c = 4.937 Å and β = 90.61° (Acta Chemica Scandinavica, 1999; COD 1520641). The relaxed volume is 4.8% smaller. In the measured cell, the relaxed fractional coordinates put every atom within 0.05 Å of its measured place."], "notes_on_the_results": {"notes": ["Relaxed ZnWO₄: space group P2/c, 12 atoms in the primitive cell, 10.54 Å³ per atom, 8.22 g/cm³", "Neighbours: Zn has 6 O (2 at 2.00, 2 at 2.03 and 2 at 2.15 Å) [ZnO₆ octahedron, angles 77 to 104°]. W has 6 O (2 at 1.79, 2 at 1.90 and 2 at 2.10 Å) [WO₆ octahedron, uneven bonds, angles 75 to 103°]. O1 has 1 W at 1.79 Å and 2 Zn at 2.03 and 2.15 Å. O2 has 2 W at 1.90 and 2.10 Å and 1 Zn at 2.00 Å. The shortest Zn–Zn distance is 3.14 Å, W–W 3.18 Å and Zn–W 3.44 Å.", "Formation energy: −2.248 eV per atom, from hcp Zn (space group P6_3/mmc), bcc W (space group Im-3m) and O₂ molecules.", "Magnetism: no moments survive from a start with parallel spins.", "Band gap (LDA): 2.81 eV, indirect, from a point near k = (0.23, 0.5, 0.39) to the zone-boundary point k = (0, 0.5, 0). The least direct gap is 2.87 eV, at the zone-boundary point k = (0, 0.5, 0). Here k is in the reciprocal axes of the conventional cell."]}, "run_times": {"this_calculation": ["LDA single point, 2 runs (12 atoms): 7 s (300 k-points) and 8 s (72 k-points, spin-polarised) on 4 vCPUs (Intel Xeon).", "LDA relaxation (12 atoms, 72 k-points, 9 steps): 21 s on 4 vCPUs (Intel Xeon).", "LDA single point with band energies, 2 runs (12 atoms, 72 k-points): 5 s (bands at 32 k-points) and 11 s (bands at 164 k-points) on 4 vCPUs (Intel Xeon).", "Together these used 3.5 vCPU-minutes."]}}